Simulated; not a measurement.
{"fragment": "RuCl", "formula": "RuCl", "covered_by": "O*, 12 in the cell, or 11.8 a nm²", "face": "Ru(0001)", "about": "Part of a network of reactions for the thermal atomic layer deposition of Ru on itself. The slab was cut from the crystal at rev-vdW-DF2's lattice (a = 2.711, c = 4.276 Å), and is 6.4 Å thick, with its lowest 50% of atoms held. In rev-vdW-DF2's tests of this slab with Cl, CO and an adatom, a finer k-mesh than the energies' moved an energy of adsorption by up to 0.01 eV (0.5%), a wider cell (where the site was the same) by 0.01 eV (0.6%), and more held layers by 0.07 eV (3.3%), where the percentages are of those energies' mean size.", "method": "Plane-wave PAW DFT in our DFT code. rev-vdW-DF2 made the structures and vibrations, from starts that learned potentials proposed, and r²SCAN+rVV10, optB88-vdW and RPBE are single points on those structures. optB88-vdW is close kin to rev-vdW-DF2, so their agreement shows little. RPBE has no dispersion, so it binds large fragments too weakly, to the slab and to each other. A star marks what is adsorbed. Energies are electronic, with no zero-point energy unless they say so. PET-MAD ran with D3 dispersion. The slab is Ru64, with its lowest 32 atoms held, in a cell of 1.02 nm² by 22.5 Å, with a dipole correction. Its k-mesh is 2×2 shifted for structures and 3×3 shifted for energies, which are extrapolated from a Gaussian smearing of 0.2 eV. Each energy had a search for lower electronic states. rev-vdW-DF2's also tested for a magnet, and the other methods have spin only where it found one. In a bond or a structure the slab's atoms are marked (s) and the layer's (l), and z is from the slab's highest atom under the layer alone. Atoms count as bonded within 1.22 times the sum of their covalent radii plus 0.1 Å, and hollows of different stacking aren't told apart. Wavenumbers are with the slab held still, so by the reduced mass the stretch of a bond to one of its atoms is too low, by up to about half where that atom is much the lighter. The layer is held still too, so the stretch of a heavy atom's bond to one of its light atoms can be several times too low. The layer's copies are spectators, and whatever the equation names is added to them. Every structure has that same count, which stay whole on the slab but are arranged anew, and its energy is taken against the layer alone, as its own search arranged it, which needn't be the lowest way. What is added can squeeze the spectators into the rest of a small cell, which can cost more than on a wide face at this coverage. Only a metal atom that is added, bare or in a complex, may bond to spectators, and not if one of its ligands is their like. Any other bond to one counts as another species, and so as another step. Whether such a layer would form, or last at a process's temperature, isn't tested here.", "the_layer_alone_in_rev-vdW-DF2": {"copies_by_their_bonds": {"O to 3 Ru": 12}}, "known_errors": ["Against 9 binding energies of H, O and small molecules on Ru, Rh and Ir, derived from measurements, the mean absolute error was 0.33 eV (29% of the mean size) in rev-vdW-DF2, 0.49 (43%) in r²SCAN+rVV10, 0.33 (29%) in optB88-vdW and 0.29 (25%) in RPBE. In rev-vdW-DF2, all of them were too strong. RPBE's error is mostly that of NH₃ and two alkanes, which it binds too weakly or not at all. In rev-vdW-DF2, 7 differences between them of over 0.2 eV (0.61 on average) were 25% off, and 100% had the right sign. So rev-vdW-DF2 missed our pass mark (0.2 eV and 25%, with differences under 50% off and 85% right in sign). Trends between faces are barely tested. No measured case had a halogen, a precursor or a large ligand, or was on Mo or a compound.", "In all 26 whole reactions that were checked against tabulated enthalpies (of metal halides, carbonyls and RuO₄), all four methods put the way from the gaseous precursor to the film too far uphill, by a mean 1.6 to 1.9 eV a molecule (47% to 57% of the mean size). Their spread doesn't show this error, and how it's shared among the steps is unknown.", "That check is of clean faces. Among spectators only two values were checked, water's binding among O on Ru and CO's barrier to burning among O on Rh (with 0.44 of a layer, against the measured 0.5), and the mean absolute error was 0.18 eV (20% of the mean size) in rev-vdW-DF2, 0.33 (37%) in r²SCAN+rVV10, 0.18 (21%) in optB88-vdW and 0.27 (30%) in RPBE. These are too few for a pass.", "A lower arrangement may exist. A fragment that is no step's reactant has seldom had such a start.", "Of 161 random states and tops on covered faces, a search twice as long from another seed found one lower by over 0.1 eV for 29 (18%), by 1.12 eV at most, and only a higher one for 25. It found one for 1 of the 2 that had none.", "In 14 random cases with no spin in the narrower cells, VASP's r²SCAN+rVV10 gave the saddles' heights over their two ends within 0.008 eV of this program's on average (1.0% of their mean size), and 0.04 eV at worst."], "search": "The learned potential PET-MAD relaxed 56 starts, and then 48 changes to the lowest. Another learned potential relaxed the lowest again. DFT relaxed 4 of the proposed structures.", "reaction": "Ru(solid) + HCl(g) → RuCl* + 0.5 H2(g)", "its_energy_eV": {"covered": {"rev-vdW-DF2": 0.88, "r²SCAN+rVV10": 0.9, "optB88-vdW": 0.68, "RPBE": 0.93, "range": "0.25 eV, 29% of their mean size (0.22 eV without RPBE)", "signs": "agree"}, "clean": {"rev-vdW-DF2": -0.28, "r²SCAN+rVV10": -0.38, "optB88-vdW": -0.4, "RPBE": -0.17}}, "rise_from_the_clean_face_eV": {"rev-vdW-DF2": 1.15, "r²SCAN+rVV10": 1.28, "optB88-vdW": 1.08, "RPBE": 1.1, "range": "0.20 eV, 17% of their mean size (0.20 eV without RPBE)", "signs": "agree"}, "in_rev-vdW-DF2": {"bonded": "Ru to 3 Ru; Ru to a spectator's O (×2)", "bonded_on_the_clean_face": "Ru to 3 Ru", "bonds_to_the_slab_Å": {"Ru1–Ru(s)": [2.41, 2.79, 2.9]}, "own_bonds_Å": {"Ru1–Cl2": 2.21}, "bader_charge_e": 0.77, "bader_charges_e": {"Ru1": 1.11, "Cl2": -0.34}, "work_function_eV": {"the_layer_alone": 6.48, "with_it": 6.37}, "wavenumbers_cm-1": "54 70 164 179 277 402", "to_the_nearest_spectators_Å": ["Ru1–O(l) 1.80", "Ru1–O(l) 1.91", "Ru1–O(l) 3.27"], "structure_Å": "Ru1 0.00 0.00 2.02; Cl2 -1.29 -0.82 3.61; Ru(s) -0.83 -0.55 -0.17; Ru(s) 1.93 -0.53 -0.08; Ru(s) 0.52 1.83 -0.01; O(l) 1.73 -0.49 1.91; O(l) -0.69 1.73 1.63; O(l) 1.92 2.51 1.19"}, "run_times": ["a search for a fragment's layers with the learned potential PET-MAD (82 atoms): 707 s on 16 vCPUs (AMD EPYC).", "anneals by molecular dynamics, and relaxations with a learned potential, and not DFT (76 atoms): 113 s on one shared H100.", "relaxations with a learned potential, and not DFT, 2 runs (76 to 78 atoms): 1 s each on one shared H100.", "rev-vdW-DF2 relaxation of a slab in our DFT code, 8 runs (76 to 78 atoms): 34 to 298 s each on 16 vCPUs (AMD EPYC, Intel Xeon).", "rev-vdW-DF2 single point on a slab in our DFT code, with a search for lower electronic states, 3 runs (76 to 78 atoms): 17 to 646 s each on 16 vCPUs (AMD EPYC, Intel Xeon).", "a search for a fragment's poses with the learned potential PET-MAD (66 atoms): 102 s on 16 vCPUs (AMD EPYC).", "a search for a fragment's poses among spectators with the learned potential PET-MAD (78 atoms): 298 s on 16 vCPUs (Intel Xeon).", "r²SCAN+rVV10 single point on a slab in our DFT code, with a search for lower electronic states, 2 runs (76 to 78 atoms): 132 to 228 s each on 16 vCPUs (AMD EPYC).", "optB88-vdW single point on a slab in our DFT code, with a search for lower electronic states, 2 runs (76 to 78 atoms): 44 to 46 s each on 16 vCPUs (AMD EPYC).", "RPBE single point on a slab in our DFT code, with a search for lower electronic states, 2 runs (76 to 78 atoms): 33 to 174 s each on 16 vCPUs (AMD EPYC, Intel Xeon).", "rev-vdW-DF2 force constants of an adsorbate by finite differences in our DFT code (78 atoms): 244 s on 16 vCPUs (Intel Xeon)."]}